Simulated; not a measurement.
{"step": "Ni(cyclo[CCHCHCHCH])(CH2CHCH2)* → Ni(CH2CHCH2)* + cyclo[CCHCHCHCH]*", "face": "Ni(111)", "about": "Part of a network of reactions for the thermal atomic layer deposition of Ni on itself. The slab was cut from the crystal at rev-vdW-DF2's lattice (a = 3.497 Å), and is 6.1 Å thick, with its lowest 50% of atoms held. It's a magnet in rev-vdW-DF2, with up to 0.7 μB on an atom, and the learned potentials that proposed its structures take no spin. In rev-vdW-DF2's tests of this slab with Cl, CO and an adatom, a finer k-mesh than the energies' moved an energy of adsorption by up to 0.01 eV (0.8%), a wider cell (where the site was the same) by 0.007 eV (0.4%), and more held layers by 0.01 eV (0.6%), where the percentages are of those energies' mean size. r²SCAN+rVV10 makes the clean slab a stronger magnet than rev-vdW-DF2 does (0.81 μB an atom against 0.65), and can stand apart on it: counted from CH₄ and H₂, it puts a C atom 0.48 eV higher, against at most 0.13 on the pure metals without spin.", "method": "Plane-wave PAW DFT in our DFT code. rev-vdW-DF2 made the structures and vibrations, from starts that learned potentials proposed, and r²SCAN+rVV10, optB88-vdW and RPBE are single points on those structures. optB88-vdW is close kin to rev-vdW-DF2, so their agreement shows little, and RPBE has no dispersion, so it binds large fragments too weakly. A star marks what is adsorbed. Each fragment is alone in its cell on a clean face, where a film that grows is crowded and rough. Energies are electronic, with no zero-point energy unless they say so. The slab is Ni64, with its lowest 32 atoms held, in a cell of 0.85 nm² by 22.5 Å, with a dipole correction. Its k-mesh is 2×2 shifted for structures and 3×3 shifted for energies, which are extrapolated from a Gaussian smearing of 0.2 eV. Each energy had a search for lower electronic states. rev-vdW-DF2's also tested for a magnet, and the other methods have spin only where it found one. Wavenumbers are with the slab held still, so by the reduced mass the stretch of a bond to one of its atoms is too low, by up to about half where that atom is much the lighter. Reactants and products are each at their lowest found, and apart, from runs that aren't among those timed here. Atoms count as bonded within 1.22 times the sum of their covalent radii plus 0.1 Å, and hollows of different stacking aren't told apart.", "search": "The learned potential PET-MAD began 32 scans, and refined the lowest, which it also tried at 24 other places. Another learned potential climbed from 32 copies of the lowest tops. DFT tried 3 of the lowest paths, and a lower one may exist. Moves between sites and conformers are taken to be faster than the step. One calculator jumped between all these structures, which is the likely cause of any warning on its trajectory's energy.", "known_errors": ["Against 15 barriers of small molecules on Ru, Rh, Ir and NiAl, derived from measurements (three are those of functionals that match molecular beams, one of them RPBE), the mean absolute error was 0.41 eV (46% of the mean size) in rev-vdW-DF2, 0.50 (55%) in r²SCAN+rVV10, 0.35 (39%) in optB88-vdW and 0.16 (18%) in RPBE. On average rev-vdW-DF2 put the 7 from the gas 0.56 eV (77%) too low, the 5 splittings on the surface 0.29 eV (31%) too low and the 3 recombinations 0.28 eV (22%) too high. In rev-vdW-DF2, 29 differences between them of over 0.2 eV (0.87 on average) were 58% off, and 86% had the right sign. So rev-vdW-DF2 missed our pass mark (0.2 eV and 25%, with differences under 50% off and 85% right in sign). RPBE met it. Trends between faces are barely tested. No measured case had a halogen, a precursor or a large ligand, or was on Mo or a silicide.", "In all 26 whole reactions that were checked against tabulated enthalpies (of metal halides, carbonyls and RuO₄), all four methods put the way from the gaseous precursor to the film too far uphill, by a mean 1.6 to 1.9 eV a molecule (47% to 57% of the mean size). Their spread doesn't show this error, and how it's shared among the steps is unknown.", "A random 162 steps were searched again on PET-MAD alone, about three times as hard and from another seed. In rev-vdW-DF2 its top was over 0.1 eV lower (about 14% of a typical barrier) in 24, and that much higher in 11. Only 10 of the lower ones were converged saddles that lead to the products, and those were at most 0.5 eV lower.", "As a test of the program alone, VASP made r²SCAN+rVV10 single points on the same structures for 1099 steps of smaller fragments without spin. Its barriers differed from our DFT code's by a mean 0.004 eV (0.6% of their mean size), and by at most 0.03."], "outcome": "On the lowest proposed path DFT found no saddle, and its products relaxed straight back to the reactants. The path may rise further, so the barrier is a lower bound for it. The top is no stationary point: DFT relaxed it with its reacting coordinates held where PET-MAD's path was highest, and with springs on any other bond within the adsorbate that was about to part.", "top_above_the_reactants_eV": {"r²SCAN+rVV10": 0.92, "optB88-vdW": 0.79, "RPBE": 0.69}, "reaction_energy_eV": {"rev-vdW-DF2": 0.91, "r²SCAN+rVV10": 1.04, "optB88-vdW": 0.88, "RPBE": 0.62, "range": "0.42 eV, 49% of their mean size (0.16 eV without RPBE)", "signs": "agree"}, "rates": {"about": "By transition-state theory, at kT/h over the highest in free energy of the top and the two sides, with no tunnelling, diffusion or count of equivalent paths. Where two fragments meet, a constant is per site, and is to be multiplied by both coverages. The adsorbate's atoms vibrate harmonically on a rigid slab, with imaginary modes and those under 50 cm⁻¹ raised to that, which understates the entropy of what is loosely bound.", "°C": [200, 300, 400], "forward": {"rev-vdW-DF2_zero_point_change_to_the_top_eV": -0.04, "rev-vdW-DF2_prefactor_over_the_top_at_300_°C_per_s": "1.1e+13", "log10_rate_constant_per_s": {"rev-vdW-DF2": [4.4, 6.0, 7.1], "r²SCAN+rVV10": [3.0, 5.0, 6.4], "optB88-vdW": [4.7, 6.4, 7.4], "RPBE": [6.1, 7.3, 8.2], "range": [3.1, 2.3, 1.8], "range_without_RPBE": [1.7, 1.4, 1.0]}}, "backward": {"rev-vdW-DF2_zero_point_change_to_the_top_eV": -0.01, "rev-vdW-DF2_prefactor_over_the_top_at_300_°C_per_s": "1.5e+12", "log10_rate_constant_per_s": {"rev-vdW-DF2": [13.0, 12.9, 12.8], "r²SCAN+rVV10": [13.0, 13.1, 13.1], "optB88-vdW": [13.0, 13.0, 12.9], "RPBE": [11.6, 11.7, 11.8], "range": [1.4, 1.4, 1.3], "range_without_RPBE": [0.0, 0.2, 0.3]}}}, "in_rev-vdW-DF2": {"apart": {"Ni(cyclo[CCHCHCHCH])(CH2CHCH2)*": "Ni to 3 Ni; C to 1 Ni (×5)", "Ni(CH2CHCH2)*": "Ni to 3 Ni", "cyclo[CCHCHCHCH]*": "C to 3 Ni; C to 1 Ni (×4)"}, "along_the_path": {"before": {"eV_against_the_top_on_the_structures_mesh": -0.79, "parting_Ni1–C10_Å": 1.89, "bonded": "Ni to 3 Ni; C to 1 Ni (×5)"}, "top": {"eV_against_the_top_on_the_structures_mesh": 0.0, "parting_Ni1–C10_Å": 2.91, "bonded": "Ni to 3 Ni; C to 3 Ni; C to 1 Ni (×4)"}}, "at_the_top": {"bonds_to_the_slab_Å": {"Ni1–Ni(s)": [2.37, 2.37, 2.38], "C10–Ni(s)": [1.91, 2.24, 2.25], "C11–Ni(s)": [1.96], "C13–Ni(s)": [2.17], "C15–Ni(s)": [2.17], "C17–Ni(s)": [1.96]}, "own_bonds_Å": {"Ni1–C2": 2.05, "Ni1–C5": 1.98, "C2–C5": 1.41, "Ni1–C7": 2.01, "C5–C7": 1.42, "C10–C11": 1.47, "C11–C13": 1.47, "C13–C15": 1.43, "C10–C17": 1.47, "C15–C17": 1.47}, "bader_charge_e": -0.37, "bader_charges_e": {"Ni1": 0.31, "C2": -0.13, "C5": -0.07, "C7": -0.13, "C10": -0.26, "C11": -0.13, "C13": -0.12, "C15": -0.12, "C17": -0.13}, "work_function_eV": {"clean": 5.33, "with_it": 4.09}, "d_band_centre_of_the_bonded_atoms_when_clean_eV": -1.46, "moment_of_the_cell_μB": {"clean": 41.45, "with_it": 40.02}, "largest_move_of_a_slab_atom_Å": 0.28, "wavenumbers_cm-1": "50 56 59 76 81 107 137 155 158 229 333 341 358 381 407 478 581 596 658 692 703 725 742 756 771 832 852 873 893 935 937 940 990 999 1021 1080 1189 1207 1207 1218 1287 1338 1371 1446 1474 3007 3017 3039 3049 3052 3089 3098 3102 3118", "structure_Å": "Ni1 0.00 0.00 1.95; C2 0.57 -0.43 3.87; H3 1.28 0.39 4.02; H4 0.92 -1.43 4.14; C5 -0.81 -0.17 3.75; H6 -1.52 -0.99 3.85; C7 -1.23 1.05 3.15; H8 -0.64 1.96 3.31; H9 -2.28 1.20 2.89; C10 2.50 -1.45 1.60; C11 3.80 -0.84 1.92; H12 3.93 0.16 2.32; C13 4.76 -1.92 2.19; H14 5.73 -1.77 2.66; C15 4.04 -3.16 2.18; H16 4.40 -4.08 2.66; C17 2.63 -2.88 1.92; H18 1.82 -3.50 2.32; Ni(s) -1.12 -0.81 0.02; Ni(s) 1.38 -0.80 0.20; Ni(s) 0.13 1.37 0.02; Ni(s) 2.58 -2.98 -0.03; Ni(s) 3.87 -0.74 -0.03; Ni(s) 5.07 -2.93 0.28"}}, "notes": ["Another path has a saddle in rev-vdW-DF2, at +0.63 eV from this top.", "In rev-vdW-DF2, r²SCAN+rVV10, optB88-vdW the top lies below the reactants or the products, so the barrier is only the rise to the higher of those."], "doubts": ["Some of these results are doubtful; see the notes after them."], "notes_on_the_results": {"doubts": ["Ni(cyclo[CCHCHCHCH])(CH2CHCH2)* has a ring that lies on the slab, and holds its Ni by only one carbon, so it's well on the way to splitting."]}, "run_times": ["a search for a fragment's poses with the learned potential PET-MAD (82 atoms): 1,574 s on 16 vCPUs (Intel Xeon).", "a search for a step's saddles with the learned potential PET-MAD (82 atoms): 1,314 s on 16 vCPUs (AMD EPYC).", "rev-vdW-DF2 search for a saddle and its ends in our DFT code, with the learned potential PET-MAD choosing the steps, 2 runs (82 atoms): 212 to 1,851 s each on 16 vCPUs (AMD EPYC).", "rev-vdW-DF2 relaxation of a slab in our DFT code (64 atoms): 78 s on 16 vCPUs (AMD EPYC).", "rev-vdW-DF2 single point on a slab in our DFT code, with a search for lower electronic states, 3 runs (64 to 82 atoms): 143 to 168 s each on 16 vCPUs (AMD EPYC, Intel Xeon).", "r²SCAN+rVV10 single point on a slab in our DFT code, with a search for lower electronic states, 2 runs (64 to 82 atoms): 550 to 594 s each on 16 vCPUs (AMD EPYC, Intel Xeon).", "optB88-vdW single point on a slab in our DFT code, with a search for lower electronic states, 2 runs (64 to 82 atoms): 158 to 252 s each on 16 vCPUs (AMD EPYC, Intel Xeon).", "RPBE single point on a slab in our DFT code, with a search for lower electronic states, 2 runs (64 to 82 atoms): 132 to 316 s each on 16 vCPUs (AMD EPYC, Intel Xeon).", "searches for saddles and their ends with a learned potential, and not DFT (82 atoms): 25 s on one shared H100.", "rev-vdW-DF2 force constants of an adsorbate by finite differences in our DFT code, 3 runs (82 atoms): 624 to 1,171 s each on 16 vCPUs (AMD EPYC, Intel Xeon)."]}